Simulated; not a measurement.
{"title": "H₂Se(g) → SeH* + H*, at two neighbouring rebonded atoms at a step's foot (bare Si and bare Si) on otherwise H-covered Si(001)-2×1 with rebonded SB steps", "sort": "dissociative adsorption", "process": "epitaxy on Si from the vapour, or its doping, pretreatment or contamination", "equation": "H₂Se(g) → SeH* + H*", "surface": "H-covered Si(001)-2×1 with rebonded SB steps: a strip of the top layer, three dimers long, that repeats every eight surface spacings. The steps cross its dimer rows, and the lower terrace's first atoms are bonded to their edges. Each dangling bond bears H, except at the reacting site. The site is two neighbouring rebonded atoms at a step's foot (Si and Si), which are bare. What it costs to uncover a site isn't counted. In the equation, * marks a group on the surface.", "molecules": ["hydrogen selenide"], "series": [{"series": "dissociative adsorption, as the face changes (reaction: H₂Se(g) → SeH* + H*; crystal: Si; cover of the other sites: H)", "what_changes": "the face", "here": "(001)-2×1 with rebonded SB steps, at two neighbouring rebonded atoms at a step's foot (bare Si and bare Si)"}, {"series": "dissociative adsorption, as the reaction changes (crystal: Si; face: (001)-2×1 with rebonded SB steps; cover of the other sites: H; at two neighbouring rebonded atoms at a step's foot (bare Si and bare Si))", "what_changes": "the reaction", "here": "H₂Se(g) → SeH* + H*"}], "method": {"slab": "The slab has 7 atomic layers, and was built at the bulk's r²SCAN+rVV10 lattice constants. Its lowest two layers are held, as is the underside's ending of H. The top's reconstruction and cover were chosen, and weren't tested against others. For this record DFT relaxed all but the 128 held atoms of the slab's 294 (Si₂₀₄H₉₀), in a periodic cell of 15.37 by 30.75 Å at 90° (4.73 nm²) that is 25 Å high.", "dft": "Plane-wave PAW DFT in our DFT code, with a cutoff of 510 eV (around which the plane waves fade out), the single k-point (0.25, 0.25), Gaussian smearing of 0.02 eV and a dipole correction. Each gas is one molecule in a box, at the same cutoff. Structures were converged on r²SCAN+rVV10's own forces, to 0.03 eV/Å unless a doubt says otherwise, by our optimiser, in which a learned potential only chooses the next point. Each energy is then a single point with a search for lower electronic states, magnetic ones included. The values in HSE06-D3(BJ), rev-vdW-DF2 and RPBE are such single points on r²SCAN+rVV10's structures, and not those methods' own minima or saddles. RPBE has no dispersion term, so can put a state that dispersion binds, as it does a large adsorbed molecule, far too high.", "search": "Paths were searched with the potential PET-MAD (PET-MAD-S 1.6, learned from r²SCAN without spin), with D3(BJ) added. From 2 choices of reacting atoms it relaxed 80 poses with the bonds half made, tried to climb from 6 of them to saddles, and drove the bonds from 10 other starts, and found 10 paths, repeats included. 2 of the lowest paths were then tried in DFT. The record gives one that runs downhill from the gas if there is one, and otherwise the lowest, preferring those without side reactions. Each saddle has a negative curvature in DFT, and was followed down on both sides. A lower path, or another reaction altogether, may exist. Any barrier between the gas and the path's start wasn't searched for in DFT.", "zero_point_terms": "They are harmonic, from the vibrations of 10 atoms at and around the reacting bonds, with all the others held. Each is for r²SCAN+rVV10's own states, and needn't suit a method whose value is between others."}, "known_errors": ["This sort of step missed our check against measurements. Against 3 measured activation energies of hydrides' and HCl's sticking on Si(001) and Ge(001), with zero-point terms added and the lowest of our mechanisms for each, r²SCAN+rVV10 was off by 0.33 eV on average (98% of their mean size), and too low in each. On the same structures the error was 0.26 eV (77%) in HSE06-D3(BJ), 0.21 eV (62%) in rev-vdW-DF2, 0.19 eV (57%) in RPBE. An apparent activation energy of sticking is only a rough measure of the saddle's energy from the gas.", "In 94 random steps of this kind, a second search with two to four times the tries found a path more than 0.1 eV lower, or one with no barrier, in 6, where barriers averaged 1.0 eV. Six slower ones hadn't ended, and neither search can find a mechanism that wasn't among its routes.", "On our structures, mostly of non-metals, VASP's single points repeated 133 of r²SCAN+rVV10's barriers to 0.008 eV on average (1% of their mean size), and 159 reaction energies to 0.012 eV (1%). A finer k-mesh moved such values by under 0.01 eV on average (under 1%), and by 0.17 eV at most.", "Energies are electronic ones, extrapolated to no smearing, with no zero-point, thermal or entropy terms and no spin–orbit coupling. They hold for this slab and coverage, and the slab's size wasn't varied for this case."], "reacting_bonds": {"site_and_mechanism": "SeH goes to a surface Si atom and H to the other", "bonds_to_form": ["Se295–Si24", "H296–Si23"], "bonds_to_break": ["Se295–H296"]}, "outcome": "One saddle was found on the path.", "values": [{"quantity": "barrier", "definition": "The energy of the saddle less that of the path's start.", "eV": {"r²SCAN+rVV10": 0.05, "HSE06-D3(BJ)": 0.06, "rev-vdW-DF2": -0.04, "RPBE": -0.08}, "agreement": "The slab's 3 methods with dispersion disagree on the sign, and span 0.10 eV. RPBE, without dispersion, has the opposite sign to r²SCAN+rVV10.", "zero_point_term_to_add_eV": {"r²SCAN+rVV10": 0.0}}, {"quantity": "saddle's energy from the gas", "definition": "The energy of the saddle less that of the reactants apart. It's negative where the saddle lies below the gas's level.", "eV": {"r²SCAN+rVV10": -0.25, "HSE06-D3(BJ)": -0.35, "rev-vdW-DF2": -0.35, "RPBE": -0.01}, "agreement": "The slab's 3 methods with dispersion agree on the sign, and span 0.10 eV, or 40% of r²SCAN+rVV10's value.", "zero_point_term_to_add_eV": {"r²SCAN+rVV10": 0.01}}, {"quantity": "reverse barrier", "definition": "The energy of the saddle less that of the path's end.", "eV": {"r²SCAN+rVV10": 2.74, "HSE06-D3(BJ)": 2.72, "rev-vdW-DF2": 2.58, "RPBE": 2.53}, "agreement": "The slab's 3 methods with dispersion span 0.16 eV, or 6% of r²SCAN+rVV10's value.", "zero_point_term_to_add_eV": {"r²SCAN+rVV10": -0.07}}, {"quantity": "largest rise", "definition": "Each method's own largest rise from one state to a later one, between the reactants and the products, among the states that it calculated. In r²SCAN+rVV10 it's from the path's start to the saddle.", "eV": {"r²SCAN+rVV10": 0.05, "HSE06-D3(BJ)": 0.06, "rev-vdW-DF2": 0.0, "RPBE": 0.07}, "agreement": "The slab's 3 methods with dispersion span 0.06 eV.", "zero_point_term_to_add_eV": {"r²SCAN+rVV10": 0.0}}, {"quantity": "adsorption energy", "definition": "The energy of the path's start less that of the reactants apart. It's negative where the gas binds, before it reacts. Only places near the reacting sites were searched.", "eV": {"r²SCAN+rVV10": -0.3, "HSE06-D3(BJ)": -0.41, "rev-vdW-DF2": -0.32, "RPBE": 0.07}, "agreement": "The slab's 3 methods with dispersion agree on the sign, and span 0.11 eV, or 37% of r²SCAN+rVV10's value. RPBE, without dispersion, has the opposite sign to r²SCAN+rVV10.", "zero_point_term_to_add_eV": {"r²SCAN+rVV10": 0.02}}, {"quantity": "reaction energy", "definition": "The energy of the path's end less that of the reactants apart. It's negative where the step releases energy. The product is the minimum in which this path ends, and may not be the lowest.", "eV": {"r²SCAN+rVV10": -2.98, "HSE06-D3(BJ)": -3.07, "rev-vdW-DF2": -2.93, "RPBE": -2.55}, "agreement": "The slab's 3 methods with dispersion agree on the sign, and span 0.14 eV, or 5% of r²SCAN+rVV10's value. RPBE, without dispersion, has the same sign as r²SCAN+rVV10.", "zero_point_term_to_add_eV": {"r²SCAN+rVV10": 0.08}}], "rate_constants": {"about": "log₁₀ of rates in s⁻¹ over one saddle at one site, by harmonic transition-state theory. Each takes its method's energies, and r²SCAN+rVV10's quantum vibrations of the atoms that the zero-point terms cover, with those under 50 cm⁻¹ raised to that. The spread is that of the methods with dispersion. It isn't the whole error, since tunnelling, other paths, anharmonic motion and the other atoms' entropy are left out. None is given where a barrier is too low for the theory, or from a molecule that the method binds by under 3kT. They haven't been checked against measurements, and aren't rates of growth or etching.", "tables": [{"of": "From the gas over the saddle. It's for a free site and an ideal gas at 1 Torr, and holds while adsorbed molecules mostly desorb again. None is given where they would mostly fill the site.", "rates": [{"celsius": 400, "log10_per_second": {"r²SCAN+rVV10": 4.1, "HSE06-D3(BJ)": null, "rev-vdW-DF2": null, "RPBE": 2.4}}, {"celsius": 600, "log10_per_second": {"r²SCAN+rVV10": 3.9, "HSE06-D3(BJ)": 4.5, "rev-vdW-DF2": 4.5, "RPBE": 2.5}, "spread_in_decades": 0.6}, {"celsius": 800, "log10_per_second": {"r²SCAN+rVV10": 3.8, "HSE06-D3(BJ)": 4.2, "rev-vdW-DF2": 4.3, "RPBE": 2.7}, "spread_in_decades": 0.5}, {"celsius": 1000, "log10_per_second": {"r²SCAN+rVV10": 3.7, "HSE06-D3(BJ)": 4.1, "rev-vdW-DF2": 4.1, "RPBE": 2.8}, "spread_in_decades": 0.4}]}, {"of": "From the path's start over the saddle. The molecule can desorb instead, so this doesn't rank gases by how readily they react.", "rates": [{"celsius": 400, "log10_per_second": {"r²SCAN+rVV10": 11.5, "HSE06-D3(BJ)": 11.5, "rev-vdW-DF2": null, "RPBE": null}}, {"celsius": 600, "log10_per_second": {"r²SCAN+rVV10": 11.6, "HSE06-D3(BJ)": 11.6, "rev-vdW-DF2": null, "RPBE": null}}, {"celsius": 800, "log10_per_second": {"r²SCAN+rVV10": 11.6, "HSE06-D3(BJ)": 11.6, "rev-vdW-DF2": null, "RPBE": null}}, {"celsius": 1000, "log10_per_second": {"r²SCAN+rVV10": null, "HSE06-D3(BJ)": 11.6, "rev-vdW-DF2": null, "RPBE": null}}]}, {"of": "Backwards from the path's end over the saddle.", "rates": [{"celsius": 400, "log10_per_second": {"r²SCAN+rVV10": -6.7, "HSE06-D3(BJ)": -6.6, "rev-vdW-DF2": -5.5, "RPBE": -5.2}, "spread_in_decades": 1.2}, {"celsius": 600, "log10_per_second": {"r²SCAN+rVV10": -2.0, "HSE06-D3(BJ)": -2.0, "rev-vdW-DF2": -1.1, "RPBE": -0.9}, "spread_in_decades": 0.9}, {"celsius": 800, "log10_per_second": {"r²SCAN+rVV10": 0.9, "HSE06-D3(BJ)": 1.0, "rev-vdW-DF2": 1.6, "RPBE": 1.8}, "spread_in_decades": 0.7}, {"celsius": 1000, "log10_per_second": {"r²SCAN+rVV10": 2.9, "HSE06-D3(BJ)": 2.9, "rev-vdW-DF2": 3.5, "RPBE": 3.7}, "spread_in_decades": 0.6}]}]}, "notes": ["In the potential, 10 of the 10 paths that were found reached the product with no saddle."], "states": {"about": "All of these are r²SCAN+rVV10's, unless a key names another method. An atom's number is its place in the cell, and a bonded neighbour is any atom within about 1.3 times the sum of the covalent radii, which at a saddle can be a mere contact. Energies count from the surface before the step, with any arriving gas far away. An imaginary wavenumber is from DFT's curvature along a direction that the optimiser's model gave, so its size is a lower limit. Stiff vibrations are the harmonic ones above 1300 cm⁻¹, of the atoms around the reacting bonds alone. Bader's charges are left out where their basins were doubtful, and on a slab with covalent bonds between like atoms, where their signs can mislead. Löwdin's are on another scale, and are too positive by the electrons that their orbitals miss, as their mean shows. Atoms' moments are Hirshfeld's. A slab's gap and edges are those of the whole thin slab at its k-points, surface states and underside included, so they aren't the material's own. Those points omit Γ, so they can overstate even the slab's gap, and serve only to compare states. Where a molecule has no bound empty level, its LUMO is a state of its box. The dipole is the whole cell's, and is positive where its positive end is on top.", "in_order": [{"state": "the surface before the step", "is": "a minimum", "bonded_neighbours_Å": {"Si23": "Si55 2.37, Si54 2.38, Si27 2.50", "Si24": "Si55 2.37, Si56 2.38, Si28 2.50"}, "loewdin_charges_e": {"Si23": 0.04, "Si24": 0.04, "mean of all atoms": 0.04}, "moments_muB": {"cell": 0.0, "Si24": -0.59, "Si23": 0.59}, "gap_eV": {"r²SCAN+rVV10": 1.2, "HSE06-D3(BJ)": 1.56}, "band_edges_from_the_vacuum_eV": {"r²SCAN+rVV10": {"highest_filled": -5.09, "lowest_empty": -3.89}, "HSE06-D3(BJ)": {"highest_filled": -5.27, "lowest_empty": -3.71}}, "dipole_e_Å": 0.45}, {"state": "the arriving gas", "is": "a molecule of H₂Se", "lengths_Å": {"Se295–H296": 1.46}, "stiff_vibrations_per_cm": [2427, 2441], "bonded_neighbours_Å": {"Se295": "H297 1.46, H296 1.46", "H296": "Se295 1.46"}, "loewdin_charges_e": {"Se295": -0.11, "H296": 0.12, "mean of all atoms": 0.04}, "homo_lumo_gap_eV": {"r²SCAN+rVV10": 5.63, "HSE06-D3(BJ)": 5.88}}, {"state": "the path's start", "is": "a minimum", "energy_eV": -0.3, "lengths_Å": {"Se295–Si24": 3.94, "H296–Si23": 2.78, "Se295–H296": 1.47}, "stiff_vibrations_per_cm": [2188, 2299], "bonded_neighbours_Å": {"Si23": "Si55 2.38, Si54 2.38, Si27 2.50", "Si24": "Si55 2.38, Si56 2.38, Si28 2.50", "Se295": "H296 1.47, H297 1.48", "H296": "Se295 1.47"}, "loewdin_charges_e": {"Si23": 0.02, "Si24": 0.02, "Se295": -0.08, "H296": 0.1, "mean of all atoms": 0.04}, "moments_muB": {"cell": 0.0, "Si23": 0.54, "Si24": -0.52}, "gap_eV": {"r²SCAN+rVV10": 1.2, "HSE06-D3(BJ)": 1.51}, "dipole_e_Å": 0.39}, {"state": "the saddle", "is": "a saddle", "energy_eV": -0.25, "lengths_Å": {"Se295–Si24": 3.32, "H296–Si23": 2.33, "Se295–H296": 1.51}, "angles_deg": {"H296–Se295–Si24": 76, "Se295–H296–Si23": 159}, "imaginary_wavenumber_per_cm": 20, "stiff_vibrations_per_cm": [1818, 2419], "bonded_neighbours_Å": {"Si23": "Si55 2.38, Si54 2.39, Si27 2.51", "Si24": "Si55 2.37, Si56 2.40, Si28 2.50", "Se295": "H297 1.47, H296 1.51", "H296": "Se295 1.51"}, "loewdin_charges_e": {"Si23": 0.0, "Si24": 0.04, "Se295": -0.04, "H296": 0.08, "mean of all atoms": 0.04}, "moments_muB": {"cell": 0.0, "Si24": -0.46, "Si23": 0.44}, "gap_eV": {"r²SCAN+rVV10": 0.65, "HSE06-D3(BJ)": 0.95}, "dipole_e_Å": 0.51}, {"state": "the path's end", "is": "a minimum", "energy_eV": -2.98, "lengths_Å": {"Se295–Si24": 2.3, "H296–Si23": 1.49, "Se295–H296": 3.86}, "stiff_vibrations_per_cm": [2171, 2379], "bonded_neighbours_Å": {"Si23": "H296 1.49, Si55 2.39, Si54 2.40, Si27 2.50", "Si24": "Se295 2.30, Si55 2.39, Si56 2.40, Si28 2.51", "Se295": "H297 1.47, Si24 2.30", "H296": "Si23 1.49"}, "loewdin_charges_e": {"Si23": 0.17, "Si24": 0.22, "Se295": -0.15, "H296": -0.04, "mean of all atoms": 0.04}, "gap_eV": {"r²SCAN+rVV10": 1.42, "HSE06-D3(BJ)": 1.85}, "dipole_e_Å": 0.4}]}, "structures": {"about": "Positions in Å of the reacting groups and the atoms that hold them, with the vacuum along +z. The slab is periodic in its plane, so two bonded atoms may be printed a cell apart. The minima and saddles are r²SCAN+rVV10's.", "the path's start": "Si23 7.69 10.66 13.69; Si24 11.52 10.66 13.68; Si27 7.74 13.15 13.56; Si28 11.48 13.16 13.55; Si54 5.76 9.87 12.55; Si55 9.61 9.83 12.55; Si56 13.46 9.87 12.55; Se295 9.67 11.85 16.95; H296 8.57 11.13 16.29; H297 10.63 11.17 16.06", "the saddle": "Si23 7.72 10.65 13.70; Si24 11.50 10.65 13.72; Si27 7.75 13.16 13.56; Si28 11.47 13.15 13.56; Si54 5.76 9.87 12.56; Si55 9.62 9.83 12.53; Si56 13.45 9.87 12.56; Se295 10.02 10.53 16.68; H296 8.88 10.43 15.70; H297 10.24 9.08 16.62", "the path's end": "Si23 7.71 10.63 13.74; Si24 11.51 10.64 13.73; Si27 7.75 13.13 13.57; Si28 11.47 13.14 13.56; Si54 5.77 9.88 12.56; Si55 9.60 9.85 12.53; Si56 13.46 9.88 12.56; Se295 11.48 10.09 15.96; H296 7.71 10.14 15.15; H297 11.41 8.64 15.71"}, "run_times": ["relaxations with the learned potential PET-MAD and D3(BJ) (294 atoms): 71 s on 8 vCPUs (AMD EPYC).", "r²SCAN+rVV10 relaxation in our DFT code, with the learned potential PET-MAD choosing the steps, 7 runs (294 to 297 atoms): 147 to 3,960 s each on 16 vCPUs (AMD EPYC, Intel Xeon).", "a run of our DFT code that needed more memory, 14 runs (294 to 297 atoms): 165 to 3,494 s each on 16 vCPUs (AMD EPYC, AMD EPYC 9755, AMD EPYC 9R45, Intel Xeon).", "r²SCAN+rVV10 single point in our DFT code, with a search for lower electronic states, 10 runs (294 to 297 atoms): 301 to 1,708 s each on 32 vCPUs (AMD EPYC, Intel Xeon).", "search for the step's paths with the learned potential PET-MAD and D3(BJ) (297 atoms): 1,306 s on 16 vCPUs (AMD EPYC).", "r²SCAN+rVV10 relaxation of a molecule in our DFT code, with the learned potential PET-MAD choosing the steps (3 atoms): 20 s on 8 vCPUs (AMD EPYC).", "r²SCAN+rVV10 single point of a molecule in our DFT code, with a search for lower electronic states (3 atoms): 17 s on 8 vCPUs (AMD EPYC).", "r²SCAN+rVV10 search for saddles and their ends in our DFT code, with the learned potential PET-MAD choosing the steps (297 atoms): 29,863 s on 32 vCPUs (Intel Xeon).", "rev-vdW-DF2 single point of a molecule in our DFT code, with a search for lower electronic states (3 atoms): 12 s on 8 vCPUs (AMD EPYC).", "RPBE single point of a molecule in our DFT code, with a search for lower electronic states (3 atoms): 6 s on 8 vCPUs (AMD EPYC).", "HSE06-D3(BJ) single point of a molecule in our DFT code, with a search for lower electronic states (3 atoms): 12 s on 8 vCPUs (AMD EPYC).", "rev-vdW-DF2 single point in our DFT code, with a search for lower electronic states (294 atoms): 193 s on 32 vCPUs (AMD EPYC).", "RPBE single point in our DFT code, with a search for lower electronic states (294 atoms): 296 s on 16 vCPUs (AMD EPYC).", "HSE06-D3(BJ) single point in our DFT code, with a search for lower electronic states (294 atoms): 47 s on one H200.", "rev-vdW-DF2 single points on 3 structures in our DFT code, with a search for lower electronic states (297 atoms): 1,357 s on 32 vCPUs (Intel Xeon).", "RPBE single points on 3 structures in our DFT code, with a search for lower electronic states (297 atoms): 1,100 s on 16 vCPUs (AMD EPYC).", "HSE06-D3(BJ) single points on 3 structures in our DFT code, with a search for lower electronic states (297 atoms): 6,467 s on 32 vCPUs (Intel Xeon).", "r²SCAN+rVV10 force constants by finite differences in our DFT code, 3 runs (294 to 297 atoms): 1,853 to 17,755 s each on 16 vCPUs (AMD EPYC, Intel Xeon).", "r²SCAN+rVV10 force constants by finite differences in our DFT code (3 atoms): 35 s on 8 vCPUs (AMD EPYC).", "r²SCAN+rVV10 force constants by finite differences in our DFT code (297 atoms): 4,334 s on 32 vCPUs (AMD EPYC)."]}